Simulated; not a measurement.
{"formula": "AgZn2InS4", "space_group": "I-42m", "property": "surface energy and band edges", "of": {"face": "(1 0 1)", "termination": "half a plane of Ag, with S at 0.59 Å beneath it as cut"}, "method": {"name": "r²SCAN on a slab, with HSE06 for the band edges that are marked so", "program": "dft", "known_error": "In our tests on ten faces, ionisation energies were on average 0.4 eV off in HSE06 and 0.8 in r²SCAN, and up to 1.1 and 1.7 too low (MgO), and seven faces' affinities 0.3 and 0.4 eV off on average, and up to 0.9 and 1.2; the surface energy is untested."}, "notes": ["The cut leaves half of one plane on each side, and a face that ends in a whole plane can have very different values.", "The cut breaks 5.7 Ag–S (2.53 Å) and 5.7 Zn–S (2.35 Å) bonds per nm², for the two new faces together.", "The slab is bare and stoichiometric. A learned potential (PET-OMat) chose its cut and starting positions, from which r²SCAN relaxed it, with its middle held. A reconstruction may have been missed.", "The remaining notes are on the crystal's structure and ground state.", "r²SCAN puts Cu's and Ag's filled d levels too high, so such a compound's gap is typically 0.6 to 1.1 eV too narrow, and can close."], "structure": {"cell": {"a": 5.588, "c": 11.236}, "sites": [["Ag", "2a", 0, 0, 0], ["Zn", "4d", 0, 0.5, 0.25], ["In", "2b", 0, 0, 0.5], ["S", "8i", 0.2455, 0.2455, 0.3637]], "relaxed_in": "r²SCAN", "starting_structure": "a calculated one, made by putting other elements into a structure from the Materials Project or the Crystallography Open Database and relaxing it with the learned potential PET-OMat", "slab": {"atoms": 64, "thickness_A": 20.0, "surface_cell": {"a": 5.59, "b": 12.55, "gamma": 90.0}}}, "values": {"surface_energy_J_per_m2": 0.52, "ionisation_energy_eV": 6.01, "electron_affinity_eV": 4.49, "ionisation_energy_hse06_eV": 6.45, "electron_affinity_hse06_eV": 4.27, "gap_at_face_eV": 1.52, "tensile_surface_stress_averaged_over_directions_N_per_m": -0.1, "outer_atoms_move_out_from_slab_middle_A": {"Ag": -0.79}}, "ground_state": {"method": "r²SCAN", "program": "dft", "energy_above_hull_meV_per_atom": 18, "magnetic_order": "none"}, "run_times": {"this_property": ["The learned potential PET-OMat, first guess at the structure, which DFT may not use (8 atoms): 10 s on 4 vCPUs (AMD EPYC).", "The learned potential PET-OMat, screening and relaxations of candidate slabs, 3 runs (at most 128 atoms): from 49 s (1 face) to 6.4 min (13 faces) on 16 vCPUs (AMD EPYC), summing to 8.8 min.", "r²SCAN single point, 4 runs (cell with vacuum): from 16 s (40 atoms, 9 k-points) to 54 s (64 atoms, 8 k-points) on 16 vCPUs (AMD EPYC), summing to 1.9 min.", "r²SCAN single point, 9 runs: from 10 s (8 atoms, 63 k-points) to 54 s (32 atoms, 16 k-points, cell with vacuum) on 4 vCPUs (AMD EPYC), summing to 4.3 min.", "r²SCAN relaxation in a fixed cell, 6 runs (cell with vacuum): from 9 s (24 atoms, 9 k-points, 4 steps) to 43 s (64 atoms, 6 k-points, 4 steps) on 16 vCPUs (AMD EPYC), summing to 2.4 min.", "r²SCAN single point with band energies, 3 runs (cell with vacuum): from 33 s (40 atoms, 9 k-points, bands at 13 k-points) to 2.1 min (64 atoms, 8 k-points, bands at 18 k-points) on 16 vCPUs (AMD EPYC), summing to 3.5 min.", "r²SCAN single point with band energies (8 atoms, 75 k-points, bands at 1 k-point): 9 s on 4 vCPUs (AMD EPYC).", "HSE06 single point (8 atoms, 75 k-points): 9 s on 16 vCPUs (AMD EPYC).", "HSE06 single point, 3 runs (cell with vacuum): from 2.5 min (24 atoms, 4 k-points) to 26 min (48 atoms, 3 k-points) on 16 vCPUs (AMD EPYC), summing to 31 min.", "Together these used 13 vCPU-hours.", "These runs were for 3 cuts of its faces together."]}}